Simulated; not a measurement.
{"formula": "CaB6O10", "space_group": "P2_1/c", "property": "relaxed structure and formation energy", "method": {"name": "r²SCAN", "program": "dft", "known_error": "On oxides and halides in our tests, it missed measured formation enthalpies by 0.07 eV per atom and volumes by 1% on average. Its competing phases and elements may have used one too. Put on one zero, their energies agreed within 0.13 meV per atom in nine of ten, but about one magnetic run in fifty ended in another state."}, "notes": ["A learned potential took the relaxation's first steps, and DFT finished it. No distortion of lower symmetry was looked for, except any that an order of spins or orbitals brings, so the crystal may be unstable against one.", "The hull is built from a list of measured and predicted phases of these elements, in the same method. Most of those were relaxed by a learned potential and then loosely by DFT, which in a few left the potential's cell as it was.", "A label such as B1 counts that element's sites, in the structure's order.", "The formation energy is relative to fcc Ca, α-rhombohedral B and O₂ molecules.", "Our list of phases has no other structure of this formula, so none was compared.", "The gap in r²SCAN is typically 20 to 30% too narrow, by our tests."], "structure": {"cell": {"a": 9.81, "b": 8.715, "c": 9.094, "beta": 116.8}, "sites": [["Ca", "4e", 0.2208, 0.1155, 0.4611], ["B", "4e", 0.0824, 0.0254, 0.7641], ["B", "4e", 0.0815, 0.735, 0.3776], ["B", "4e", 0.2167, 0.53, 0.5624], ["B", "4e", 0.3251, 0.5542, 0.2532], ["B", "4e", 0.4433, 0.1199, 0.2808], ["B", "4e", 0.4981, 0.2277, 0.0596], ["O", "4e", 0.0237, 0.6331, 0.2495], ["O", "4e", 0.0509, 0.6124, 0.8504], ["O", "4e", 0.1547, 0.0768, 0.9362], ["O", "4e", 0.169, 0.6822, 0.5344], ["O", "4e", 0.1961, 0.033, 0.6982], ["O", "4e", 0.3189, 0.0064, 0.219], ["O", "4e", 0.3741, 0.6382, 0.3966], ["O", "4e", 0.4048, 0.549, 0.1632], ["O", "4e", 0.4216, 0.2308, 0.1531], ["O", "4e", 0.4302, 0.1902, 0.4192]], "relaxed_in": "r²SCAN", "before_relaxation": {"source": "a calculated one from the Materials Project", "space_group": "P2_1/c", "cell": {"a": 9.798, "b": 8.708, "c": 9.086, "beta": 116.68}, "sites": [["Ca", "4e", 0.2201, 0.1184, 0.4605], ["B", "4e", 0.0815, 0.0256, 0.7644], ["B", "4e", 0.0829, 0.7361, 0.3784], ["B", "4e", 0.216, 0.5302, 0.5638], ["B", "4e", 0.3244, 0.5525, 0.2527], ["B", "4e", 0.4438, 0.1191, 0.2817], ["B", "4e", 0.4994, 0.2271, 0.0601], ["O", "4e", 0.0248, 0.6338, 0.2504], ["O", "4e", 0.0527, 0.6112, 0.8501], ["O", "4e", 0.1535, 0.0768, 0.9372], ["O", "4e", 0.1691, 0.683, 0.5354], ["O", "4e", 0.1955, 0.0353, 0.6985], ["O", "4e", 0.3179, 0.0066, 0.2204], ["O", "4e", 0.3726, 0.6373, 0.3958], ["O", "4e", 0.4048, 0.5471, 0.1631], ["O", "4e", 0.4223, 0.2293, 0.1533], ["O", "4e", 0.4316, 0.1908, 0.4198]]}}, "values": {"formation_energy_eV_per_atom": -2.732, "energy_above_hull_meV_per_atom": 0, "cohesive_energy_eV_per_atom": 6.71, "band_gap_eV": 6.48, "gap_is_direct": true, "least_direct_gap_eV": 6.48, "density_g_per_cm3": 2.54, "volume_Å3_per_atom": 10.21, "magnetic_order": "none", "dimensions_of_bonding": 3, "is_polar": false, "nearest_neighbours_Å": {"B–O": 1.35, "Ca–O": 2.3}, "neighbours": {"Ca": "8 O at 2.30 to 2.93 Å", "B1 and B5": "4 O at 1.45 to 1.49 Å", "B2, B3, B4 and B6": "3 O at 1.35 to 1.39 Å", "O1, O2, O5, O8 and O9": "2 B at 1.36 to 1.49 Å (122 to 134° apart) and 1 Ca at 2.30 to 2.49 Å", "O3 and O6": "2 B at 1.36 to 1.47 Å (120 to 131° apart) and 1 Ca at 2.74 to 2.93 Å", "O4 and O7": "2 B at 1.37 to 1.39 Å (117 to 121° apart)", "O10": "2 B at 1.35 and 1.46 Å (147° apart) and 1 Ca at 2.34 Å"}, "shortest_distances_of_other_pairs_Å": {"Ca–B": 2.8}, "lowest_mixture_of_other_formulas": [{"formula": "CaB4O7", "space_group": "P2_1/c", "share_of_atoms": 0.706, "formation_energy_eV_per_atom": -2.802, "structure_is_from": "the Materials Project"}, {"formula": "B2O3", "space_group": "P3_121", "share_of_atoms": 0.294, "formation_energy_eV_per_atom": -2.544, "structure_is_from": "the Materials Project"}], "energy_above_that_mixture_meV_per_atom": -6}, "measured": ["Measured: density 2.546 g/cm³ (single crystal, X-ray density, X-ray diffraction)."], "notes_on_the_results": {"notes": ["Through its 8 O, Ca shares edges with 4 B, and corners with 8 B. Through their 4 O, B1 and B5 each share an edge with 1 Ca, and corners with 2 Ca and 4 B (B–O–B 120 to 147°). Through their 3 O, B2 and B3 each share corners with 2 Ca and 3 B (B–O–B 120 to 134°). Through their 3 O, B4 and B6 each share an edge with 1 Ca, and corners with 3 B (B–O–B 117 to 147°).", "The relaxed crystal is itself among the listed phases, one from the Materials Project, and the Materials Project or the COD lists a sample in its space group.", "No moments survive from a start with parallel spins.", "The band gap is direct, at Γ. The valence bands are as high at a point near k = (0.32, 0, −0.11), to within 0.01 eV. Here k is in the reciprocal axes of the conventional cell."]}, "run_times": {"relaxation_and_ground_state": ["The learned potential PET-MAD, first guess at the structure, which DFT may not use (68 atoms): 32 s on 4 vCPUs (AMD EPYC).", "r²SCAN single point, 2 runs (68 atoms): 18 s (16 k-points, spin-polarised) and 21 s (60 k-points) on 16 vCPUs (AMD EPYC).", "r²SCAN relaxation (68 atoms, 16 k-points, 5 steps): 80 s on 16 vCPUs (Intel Xeon).", "r²SCAN single point with band energies, 2 runs (68 atoms, 16 k-points): 18 s (bands at 15 k-points) and 57 s (bands at 69 k-points) on 16 vCPUs (AMD EPYC).", "Together these used 54 vCPU-minutes."]}}